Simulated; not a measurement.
{"formula": "Sc6MnCu5", "space_group": "Immm", "property": "altermagnetism and spin splitting", "method": {"name": "r²SCAN", "program": "dft", "known_error": "Its classing of a given order agreed with a second analysis for all 137 antiferromagnets in our tests, so it is as sure as the calculated order and structure."}, "notes": ["The remaining notes are on the crystal's structure and ground state.", "r²SCAN can give a metal moments that are too large, or that the real one lacks, and can choose the wrong order."], "structure": {"cell": {"a": 4.596, "b": 6.515, "c": 13.94}, "sites": [["Sc", "4g", 0, 0.2608, 0], ["Sc", "8l", 0, 0.2468, 0.3285], ["Mn", "2b", 0, 0.5, 0.5], ["Cu", "2c", 0.5, 0.5, 0], ["Cu", "4i", 0, 0, 0.1527], ["Cu", "4j", 0.5, 0, 0.3367]], "relaxed_in": "r²SCAN", "starting_structure": "a calculated one from the Alexandria database"}, "values": {"is_altermagnet": false, "largest_spin_moment_within_a_sphere_μB": 3.99}, "ground_state": {"method": "r²SCAN", "program": "dft", "energy_above_hull_meV_per_atom": 37, "magnetic_order": "antiferromagnetic"}, "notes_on_the_results": {"notes": ["In the calculated order, spins are parallel out to 7.97 Å, and opposed in all of the Mn–Mn pairs at 8.03 Å and in none at 9.19 Å. The real crystal's pattern can be another.", "It isn't an altermagnet, since a translation takes one spin's atoms to the other's, which makes the two spins' bands the same at every k-point. None of the orders that were searched is one."]}}